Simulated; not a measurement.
{"formula": "Zr2Ta4Ga3C3", "space_group": "C2/c", "property": "Bader charges", "method": {"name": "r²SCAN, with Bader's analysis of the density", "program": "our DFT code", "known_error": "In our tests on over 100 crystals, our DFT code's and VASP's mean charges of an element differed by 0.01 e in the median, and by about 0.3 e at most, in perchlorates, where our DFT code's match a calculation with all the electrons."}, "notes": ["A Bader charge is not an oxidation state: in a salt it's usually smaller, and in an alloy it also counts how the atoms share the space.", "Our own script averages the atoms' charges, and gives any maximum of the density on a bond between two like atoms of a non-metal or metalloid to those atoms.", "Electrons between the atoms, as in an electride, count as an atom's unless the density has a maximum there.", "The values leave out spin–orbit coupling."], "structure": {"cell": {"a": 9.516, "b": 5.49, "c": 14.074, "beta": 103.24}, "sites": [["Zr", "8f", 0.0456, 0.0814, 0.8967], ["Ta", "8f", 0.112, 0.4099, 0.0851], ["Ta", "8f", 0.2244, 0.4197, 0.4149], ["Ga", "4e", 0, 0.5159, 0.25], ["Ga", "8f", 0.2011, 0.1163, 0.2518], ["C", "4c", 0.25, 0.25, 0], ["C", "8f", 0.0845, 0.2531, 0.4999]], "relaxed_in": "r²SCAN", "starting_structure": "a calculated one from the Open Quantum Materials Database"}, "values": {"mean_charges_e": {"Zr": 1.62, "Ta": 1.33, "Ga": -0.82, "C": -2.04}, "mean_basin_volumes_Å3": {"Zr": 13.8, "Ta": 14.0, "Ga": 19.9, "C": 11.9}}, "ground_state": {"method": "r²SCAN", "program": "our DFT code", "energy_above_hull_meV_per_atom": 0, "magnetic_order": "none"}, "run_times": {"this_property": ["Our DFT code, r²SCAN single point with Bader charges (24 atoms, 243 k-points): 40 s on 16 vCPUs (AMD EPYC)."]}}